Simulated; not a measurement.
{"formula": "Na4CuPu3S8", "space_group": "R-3m", "property": "plasma frequency and Fermi velocity", "method": {"name": "r²SCAN", "program": "The DFT code and BoltzTraP2 26.3.1", "known_error": "In our tests on 28 metals, its plasma frequencies missed the measured ones by 13% in the median and were mostly too high, most of all in the magnets Fe and FeSn, at 1.7 and 2.6 times the measured."}, "notes": ["BoltzTraP2 interpolated the bands from 189 irreducible k-points. The sums over the Fermi surface are at 300 K, without spin–orbit coupling. The plasma frequency is Drude's, unscreened. All electrons are taken to have one mean free path λ, which isn't calculated. Correlations that make electrons heavier are left out.", "In reality an actinide's 5f bands are much changed by spin–orbit coupling and by correlation, which are left out, so these figures are only a rough guide wherever those bands reach the Fermi level.", "These are the figures of the magnetic order that is given, and can change much with that order.", "The remaining notes are on the crystal's structure and ground state.", "A partly filled 5f shell has several states in r²SCAN, and a calculation can end in one that is up to 0.1 eV per atom above the lowest, with another gap and another ranking of the magnetic orders.", "r²SCAN puts the filled 5f levels of plutonium too high and the empty ones too low, which can close a gap, and then makes its magnetic order unreliable.", "r²SCAN can give a metal moments that are too large, or that the real one lacks, and can choose the wrong order."], "caution": "The crystal's structure or ground state is in some doubt; see the notes after the results.", "structure": {"cell": {"a": 7.902, "c": 19.728}, "sites": [["Na", "3a", 0, 0, 0], ["Na", "9e", 0.5, 0, 0], ["Cu", "3b", 0, 0, 0.5], ["Pu", "9d", 0.5, 0, 0.5], ["S", "6c", 0, 0, 0.2456], ["S", "18h", 0.1629, 0.8371, 0.5736]], "relaxed_in": "r²SCAN", "starting_structure": "a calculated one from the Alexandria database"}, "values": {"plasma_frequency_eV": 0.6, "rms_fermi_velocity_1e5_m_per_s": 0.64, "resistivity_times_mean_free_path_1e-16_ohm_m2": 93.8, "lowest_plasma_frequency_eV": 0.4, "highest_plasma_frequency_eV": 0.68, "resistivity_times_mean_free_path_along_best_axis_1e-16_ohm_m2": 74.3, "resistivity_times_mean_free_path_along_worst_axis_1e-16_ohm_m2": 197, "spin_polarisation_of_current_percent": 100}, "ground_state": {"method": "r²SCAN", "program": "dft", "energy_above_hull_meV_per_atom": 72, "magnetic_order": "ferromagnetic", "kind_of_order_is_decided_in_this_method": false}, "notes_on_the_results": {"notes": ["The plasma frequency is 0.68 eV in the ab plane and 0.40 along c, with a root mean square of 0.60.", "The resistivity times λ is 74.3 × 10⁻¹⁶ Ω m² in the ab plane and 197 along c, with a harmonic mean of 93.8.", "The mean plasma frequency is 0.60 eV for the majority spin and 0.00 eV for the minority spin, which add in squares. In these sums the two spins have 0.75 and 0.00 states per eV and atom. With one relaxation time, the current's spin polarisation is 100%, in favour of the majority spin.", "The remaining notes are on the crystal's structure and ground state.", "The ground state's moments on plutonium are the spins alone, without the orbital moments that spin–orbit coupling brings. The real moments on plutonium, and their order, may be quite different, or they may vanish.", "The magnetic order is undecided, since the lowest states are too close to rank with confidence."]}, "run_times": {"this_property": ["r²SCAN single point with band energies, 5 runs (16 atoms, 784 k-points, spin-polarised): from 92 s (bands at 189 k-points) to 12 min (bands at 320 k-points) on 16 vCPUs, summing to 26 min.", "BoltzTraP2, band interpolation and Boltzmann transport, 3 runs (16 atoms, 10 bands): from 4 s (32 irreducible k-points) to 4 s (189 irreducible k-points) on 4 vCPUs (AMD EPYC), summing to 12 s.", "Together these used 6.9 vCPU-hours."]}}